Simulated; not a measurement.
{"formula": "RbKPt2O4", "space_group": "Amm2", "property": "magnetic ground state among collinear orders", "method": {"name": "r²SCAN", "program": "dft", "known_error": "On insulators without a U in our tests, it told rightly whether a magnet has a net moment or is an antiferromagnet in 124 of 135, missed measured ordered moments by 0.4 μB on average, and gave an order to 9 of 22 that really have none. Its competing phases and elements may have used any of our builds. Put on one zero, their energies agreed within 0.13 meV per atom in nine of ten, but about one magnetic run in fifty ended in another state."}, "notes": ["The moments are spins alone, and a site's is that within a sphere whose radius is about 0.4 of its atom's shortest bond.", "A label such as Pt2 counts that element's sites, in the structure's order.", "The values with spin–orbit coupling rest on a further run, with no atom moved and the spins started along c. All the others leave it out.", "The magnetic orders were compared without spin–orbit coupling, which is strong on Pt, and can change which is lowest."], "caution": "Some of these results are doubtful; see the notes after them.", "structure": {"cell": {"a": 6.048, "b": 4.659, "c": 11.768}, "sites": [["Rb", "2a", 0, 0, 0], ["K", "2b", 0.5, 0, 0.3967], ["Pt", "2a", 0, 0, 0.7], ["Pt", "2b", 0.5, 0, 0.6946], ["O", "4c", 0.2481, 0, 0.59], ["O", "4c", 0.2582, 0, 0.8041]], "relaxed_in": "r²SCAN", "starting_structure": "a calculated one from the Open Quantum Materials Database"}, "values": {"magnetic_order": "antiferromagnetic", "kind_of_order_is_decided_in_this_method": true, "net_moment_μB_per_formula_unit": 0.0, "site_moments_μB": {"Pt2": [0.39, -0.39], "O1": [0.18, -0.18], "O2": [0.19, -0.19]}, "with_spin_orbit": {"sizes_of_spin_moments_μB": {"Pt": {"from": 0.0, "to": 0.37}, "O": 0.17}}, "without_it_on_the_same_k_points": {"sizes_of_spin_moments_μB": {"Pt": {"from": 0.0, "to": 0.39}, "O": 0.19}}, "list_of_orders": [{"order": "the ground state's order (spins opposed in all of the Pt2–Pt2 pairs at 4.65 Å, all at 6.04 Å and half at 6.34 Å)", "energy_meV_per_magnetic_atom": -29}, {"order": "spins opposed in half of the Pt2–Pt2 pairs at 4.65 Å, all at 6.04 Å and 3/4 at 6.34 Å", "energy_meV_per_magnetic_atom": -29}, {"order": "spins opposed in none of the Pt2–Pt2 pairs at 4.65 Å, all at 6.04 Å and all at 6.34 Å", "energy_meV_per_magnetic_atom": -29}, {"order": "parallel spins (0.4 μB on Pt)", "energy_meV_per_magnetic_atom": 0}]}, "ground_state": {"method": "r²SCAN", "program": "dft", "energy_above_hull_meV_per_atom": 33}, "notes_on_the_results": {"notes": ["By their coarse meshes of k-points, the list's energies can be several meV off.", "Spins are opposed in all of the Pt2–Pt2 pairs at 4.66 Å and in all at 6.05 Å. The spins form alternating (111) layers, 3.5 Å apart.", "This is the lowest state found from 11 collinear starts. The list's distances and energies, per magnetic atom, are from rougher runs with fewer k-points, on the structure relaxed from parallel spins. With the two compared states relaxed and with the full k-points, this state lies 35 meV per magnetic atom below parallel spins. The list leaves out further states, from −29 up. In the list, the state at 0 is a metal. The atoms that count as magnetic here are half of the Pt.", "By our own fit to the orders' energies, the couplings compete. So a non-collinear order, which this search leaves out, is likely to be lower.", "Without a U, the gap in r²SCAN of a compound with moments on an open d shell can be several times too narrow."]}}